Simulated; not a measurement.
{"formula": "ThAg5", "space_group": "F-43m", "property": "plasma frequency and Fermi velocity", "method": {"name": "r²SCAN", "program": "The DFT code and BoltzTraP2 26.3.1", "known_error": "In our tests on 28 metals, its plasma frequencies missed the measured ones by 13% in the median and were mostly too high, most of all in the magnets Fe and FeSn, at 1.7 and 2.6 times the measured."}, "notes": ["BoltzTraP2 interpolated the bands from 413 irreducible k-points. The sums over the Fermi surface are at 300 K, without spin–orbit coupling. The plasma frequency is Drude's, unscreened. All electrons are taken to have one mean free path λ, which isn't calculated. Correlations that make electrons heavier are left out."], "values": {"plasma_frequency_eV": 3.88, "rms_fermi_velocity_1e5_m_per_s": 4.26, "resistivity_times_mean_free_path_1e-16_ohm_m2": 14.8}, "structure": {"cell": {"a": 7.831}, "sites": [["Th", "4a", 0, 0, 0], ["Ag", "4c", 0.25, 0.25, 0.25], ["Ag", "16e", 0.624, 0.624, 0.624]], "relaxed_in": "r²SCAN", "starting_structure": "a calculated one from the Alexandria database"}, "ground_state": {"method": "r²SCAN", "program": "dft", "energy_above_hull_meV_per_atom": 20, "magnetic_order": "none"}, "notes_on_the_results": {"notes": ["On their own k-mesh, these sums have 0.63 states per eV and atom at the Fermi level."]}, "run_times": {"this_property": ["r²SCAN single point with band energies, 3 runs (6 atoms, 7×7×7 k-mesh): from 13 s (bands at 35 k-points) to 27 s (bands at 165 k-points) on 4 vCPUs (Intel Xeon), summing to 58 s.", "r²SCAN single point with band energies, 4 runs (6 atoms, 7×7×7 k-mesh): from 8 s (bands at 320 k-points) to 16 s (bands at 413 k-points) on 16 vCPUs, summing to 50 s.", "BoltzTraP2, band interpolation and Boltzmann transport, 4 runs (6 atoms, 4 bands): from 5 s (35 irreducible k-points) to 9 s (413 irreducible k-points) on 4 vCPUs (AMD EPYC), summing to 26 s.", "Together these used 19 vCPU-minutes."]}}